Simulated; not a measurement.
{"formula": "Ca3In12Sn", "space_group": "P4/mmm", "property": "Bader charges", "method": {"name": "r²SCAN, with Bader's analysis of the density", "program": "our DFT code", "known_error": "In our tests on over 100 crystals, our DFT code's and VASP's mean charges of an element differed by 0.01 e in the median, and by about 0.3 e at most, in perchlorates, where our DFT code's match a calculation with all the electrons."}, "notes": ["Sites are numbered by element in the order of the structure's list, and are given only where an element's atoms differ by 0.05 e or more.", "A Bader charge is not an oxidation state: in a salt it's usually smaller, and in an alloy it also counts how the atoms share the space.", "Our own script averages the atoms' charges, and gives any maximum of the density on a bond between two like atoms of a non-metal or metalloid to those atoms.", "Electrons between the atoms, as in an electride, count as an atom's unless the density has a maximum there.", "The values leave out spin–orbit coupling.", "The remaining notes are on the crystal's structure and ground state.", "r²SCAN puts grey tin, the reference for Sn, about 0.1 eV per atom too far below white tin, the metal (against the real difference in Mehl et al., arXiv:2010.07168). So a metal's formation energy can be about 0.1 eV too high for each Sn atom, as our fit to measured intermetallics also finds, with a wide scatter. That changes its energy above the hull only where elemental Sn is a competing phase."], "values": {"mean_charges_e": {"Ca": 1.3, "In": -0.32, "Sn": -0.12}, "charges_of_unlike_sites_e": {"In1": -0.39, "In2": 0.0, "In3": -0.45, "In4": -0.44, "In5": -0.18}, "mean_basin_volumes_Å3": {"Ca": 14.7, "In": 28.7, "Sn": 27.9}}, "structure": {"cell": {"a": 4.694, "c": 18.904}, "sites": [["Ca", "1a", 0, 0, 0], ["Ca", "2g", 0, 0, 0.2491], ["In", "1c", 0.5, 0.5, 0], ["In", "1d", 0.5, 0.5, 0.5], ["In", "2h", 0.5, 0.5, 0.244], ["In", "4i", 0, 0.5, 0.1243], ["In", "4i", 0, 0.5, 0.3748], ["Sn", "1b", 0, 0, 0.5]], "relaxed_in": "r²SCAN", "starting_structure": "a calculated one from the Alexandria database"}, "ground_state": {"method": "r²SCAN", "program": "our DFT code", "energy_above_hull_meV_per_atom": 58, "magnetic_order": "none"}, "run_times": {"this_property": ["Our DFT code, r²SCAN single point with Bader charges (16 atoms, 512 k-points): 17 s on 16 vCPUs (AMD EPYC)."]}}